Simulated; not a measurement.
{"formula": "Ca(VO)2(PO4)2·4H2O", "space_group": "P1", "property": "magnetic ordering temperature, exchange couplings and magnons", "method": {"name": "r²SCAN+U (U = 1 eV on V) fit to collinear orders' energies, with a classical Monte Carlo", "program": "The DFT code and UppASD 6.0.2", "known_error": "On oxides and fluorides with a U it was mostly too low, and came within a quarter of the measured ordering temperature for 7 of 9 in our first test but only 1 of 11 in a second, where it gave 0.1 to 2 times the measured one, and it was far too high for a ferromagnetic iodide."}, "notes": ["These values belong to the calculated collinear order, which may well not be the real one, and another order would have others.", "The couplings are from the energies of collinear orders, with the relaxed crystal held. 27 runs were made, in cells of up to 54 atoms. The k-meshes have 18 to 36 points.", "The Curie–Weiss temperature is much rougher than an ordering temperature, and can have the wrong sign where couplings compete.", "A coupling's neighbours are the number of such pairs that an atom of its first site has, on average.", "With the same couplings, quantum spins S would have mean-field and Curie–Weiss temperatures (S + 1)/S times as large as these classical ones.", "With a U the couplings and magnons may still be too strong. Classical spins order too low, which can hide that in the temperature.", "An element's sites are numbered as they come in the structure.", "The remaining notes are on the crystal's structure and ground state.", "r²SCAN+U can choose the wrong magnetic order, or give one to a crystal that really has none.", "A U can give moments to a compound with one d electron that really has none, as it does the metal SrVO₃, and VO₂, whose ions really pair."], "caution": "Some of these results are doubtful; see the notes after them.", "structure": {"cell": {"a": 6.343, "b": 6.34, "c": 6.599, "alpha": 107.06, "beta": 94.07, "gamma": 89.69}, "sites": [["Ca", "1a", -0.0139, -0.0087, -0.0114], ["V", "1a", 0.2022, 0.5293, 0.6233], ["V", "1a", 0.6919, 0.9619, 0.4438], ["H", "1a", 0.105, 0.5558, 0.0434], ["H", "1a", 0.2954, 0.7223, 0.1273], ["H", "1a", 0.3349, 0.213, 0.9181], ["H", "1a", 0.3435, 0.2817, 1.1697], ["H", "1a", 0.6017, 0.751, 0.9455], ["H", "1a", 0.5429, 0.9937, 0.0551], ["H", "1a", 0.8158, 0.4645, 0.1584], ["H", "1a", 0.832, 0.3973, 0.9085], ["P", "1a", 0.1925, 0.9972, 0.5222], ["P", "1a", 0.693, 0.4976, 0.5391], ["O", "1a", 0.1684, 0.8551, 0.6732], ["O", "1a", 0.196, 0.4569, 0.3707], ["O", "1a", 0.1979, 0.6583, 0.0023], ["O", "1a", 0.2219, 0.234, 0.6719], ["O", "1a", 0.3417, 0.1561, 0.0416], ["O", "1a", 0.381, 0.9239, 0.3871], ["O", "1a", 0.514, 0.5717, 0.691], ["O", "1a", 0.6488, 0.8797, 0.0658], ["O", "1a", 0.6643, 0.2572, 0.404], ["O", "1a", 0.702, 0.6322, 0.3789], ["O", "1a", 0.7367, 0.0217, 0.6969], ["O", "1a", 0.893, 0.3737, 0.0393], ["O", "1a", 0.8966, 0.5358, 0.6895], ["O", "1a", 0.9959, 0.9732, 0.3638]], "relaxed_in": "r²SCAN+U (U = 1 eV on V)", "starting_structure": "a measured one from the Crystallography Open Database"}, "values": {"curie_temperature_K": 1.1, "mean_field_temperature_K": 3.4, "curie_weiss_temperature_K": 3.4, "model_keeps_the_order": true, "magnon_bandwidth_meV": 5.9, "spin_wave_stiffness_meV_Å2": 1.8, "exchange_stiffness_pJ_per_m": 0.01, "mean_spins_with_what_they_induce_μB": {"V1": 1.0, "V2": 1.0}, "chief_couplings": [{"pair": "V1–V2", "distance_Å": 4.55, "neighbours": 1, "J_meV": 0.43}, {"pair": "V1–V2", "distance_Å": 4.59, "neighbours": 1, "J_meV": 0.39}, {"pair": "V1–V2", "distance_Å": 4.68, "neighbours": 2, "J_meV": 0.32}, {"pair": "V1–V2", "distance_Å": 5.96, "neighbours": 1, "J_meV": 0.01}, {"pair": "V1–V2", "distance_Å": 6.4, "neighbours": 1, "J_meV": 0.0}, {"pair": "V1–V2", "distance_Å": 8.01, "neighbours": 1, "J_meV": 0.0}, {"pair": "V1–V1", "distance_Å": 6.34, "neighbours": 2, "J_meV": -0.2}, {"pair": "V1–V1", "distance_Å": 6.34, "neighbours": 2, "J_meV": -0.1}, {"pair": "V1–V1", "distance_Å": 6.6, "neighbours": 2, "J_meV": 0.01}, {"pair": "V1–V1", "distance_Å": 7.69, "neighbours": 2, "J_meV": 0.0}, {"pair": "V2–V2", "distance_Å": 6.34, "neighbours": 2, "J_meV": -0.21}, {"pair": "V2–V2", "distance_Å": 6.34, "neighbours": 2, "J_meV": -0.08}, {"pair": "V2–V2", "distance_Å": 7.69, "neighbours": 2, "J_meV": 0.0}]}, "ground_state": {"method": "r²SCAN+U", "program": "dft", "energy_above_hull_meV_per_atom": 0, "magnetic_order": "ferromagnetic", "kind_of_order_is_decided_in_this_method": false}, "notes_on_the_results": {"notes": ["They are fitted to E = −Σ J e·e over pairs of unit vectors, so a positive J favours parallel spins. There are 16 couplings, out to 8.0 Å, which take in those of longer bonds. Of the couplings, 2 are too small to tell from none, and taken as none. The fit misses the energies by 0.00 meV per spin, where those energies span 1.5 meV per spin.", "All of one atom's couplings add up to: V1 +0.88, V2 +0.90 meV.", "In the model this order is stable against every small turn, so no spiral, canting or other order lies lower.", "Couplings that oppose this order cancel 40% of those that favour it. The Monte Carlo's figure is sensitive to errors in that share.", "The magnons are from linear spin-wave theory without anisotropy. Their stiffness is the geometric mean of three principal values that run from 0.74 to 3.4 meV Å².", "The remaining notes are on the crystal's structure and ground state.", "The magnetic order is undecided, since the lowest states are too close to rank with confidence."]}, "run_times": {"this_property": ["r²SCAN+U single point, 27 runs (spin-polarised): from 15 s (27 atoms, 36 k-points) to 44 s (54 atoms, 24 k-points) on 16 vCPUs (AMD EPYC), summing to 14 min.", "UppASD, classical Heisenberg Monte Carlo temperature scan with the model's ground state and spin waves (2 spins and 14 couplings per cell, supercells of some thousands of spins): 16 s on 16 vCPUs (Intel Xeon).", "Together these used 3.7 vCPU-hours."]}}